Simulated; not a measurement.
{"formula": "MgTiRuRh", "space_group": "F-43m", "property": "optical response and colour of a metal", "method": {"name": "r²SCAN", "program": "dft", "known_error": "In our tests on 21 metals, its reflectance near 633 nm missed the measured one by 4 percentage points in the median, but by 19 to 28 in copper, TiN and AuAl₂, and in an earlier test by 38 in VN."}, "notes": ["The spectrum is that of independent particles, without local fields or spin–orbit coupling. The free electrons' damping isn't calculated, but taken as 0.1 eV. The transitions between bands are smeared by 0.1 eV, and their lifetimes, which would smooth peaks and dips, are left out.", "A reflectance is a flat surface's at normal incidence, and the colour is that of its mirror reflection in daylight. They and ε are means over polarisations. The film is free-standing and has that mean ε, and the sunlight is AM1.5G. The sphere is far smaller than the wavelength, and a value for a range is a mean over photon energy. The dip is the lowest clear local minimum from 390 to 750 nm, and its place is only rough.", "The lowest plasmon is taken as the first energy at which ε₁ rises through zero with an ε₂ under 2, or under 5 if that zero is sharp. The strongest peak of energy loss can lie far higher. Over 8 eV ε₁ often grazes zero, so the plasmon can be many eV wide, and another zero could have counted. Its energy hasn't been tested against measurement."], "structure": {"cell": {"a": 6.141}, "sites": [["Mg", "4a", 0, 0, 0], ["Ti", "4b", 0.5, 0.5, 0.5], ["Ru", "4c", 0.25, 0.25, 0.25], ["Rh", "4d", 0.75, 0.75, 0.75]], "relaxed_in": "r²SCAN", "starting_structure": "a calculated one from the Alexandria database"}, "values": {"unscreened_plasma_energy_of_free_electrons_eV": 5.58, "lowest_plasmon_eV": 15.39, "interband_onset_eV": null, "reflectance_percent": {"450 nm": 53, "550 nm": 51, "633 nm": 47, "650 nm": 48}, "permittivity_at_633_nm": {"ε1": 5.9, "ε2": 17}, "dip_in_reflectance": {"wavelength_nm": 620, "reflectance_percent": 46}, "interband_ε2": {"0.5 eV": 50, "0.75 eV": 34, "1 eV": 13, "1.25 eV": 12, "1.5 eV": 25, "2 eV": 17, "3 eV": 23, "5 eV": 9.3}, "colour_CIELAB": {"L*": 76, "a*": -3, "b*": -3, "C*": 4}, "sunlight_absorbed_by_an_opaque_piece_percent": 43, "daylight_through_a_10_nm_film_percent": 20, "absorption_of_a_small_sphere_in_water_um2_per_um3": {"400 to 700 nm": 10, "700 to 1350 nm": 6.2}, "mean_interband_ε2_from_800_to_2500_nm": 25}, "ground_state": {"method": "r²SCAN", "program": "dft", "energy_above_hull_meV_per_atom": 85, "magnetic_order": "none"}, "notes_on_the_results": {"notes": ["The mean ε₁ first rises through zero at 1.20 eV, but with an ε₂ of 12 that is too damped to count as a plasmon. The lowest zero that is sharp, or has little loss, is the plasmon at 15.39 eV.", "Up to 8 eV, the mean ε₂ of the transitions between bands has local peaks of 51 at 0.6 eV, 25 at 1.6 eV and 28 at 3.2 eV. It is already over 1 at 0.3 eV, the lowest energy that is looked at, so no onset is given. A clear window, in which it stays under 1 just above the plasmon, is looked for only where the plasmon lies under 5 eV.", "Between 0.5 and 5 eV, a small sphere of it in water absorbs with its most prominent peak at 1.17 eV, where its cross-section for each volume is 11 μm² per μm³ and ε is −3.2 + 12i. By 5 eV that cross-section has risen further, to 54. The sphere's plasmon needs ε₁ near −3.5 and a small ε₂."]}, "run_times": {"this_property": ["r²SCAN single point with independent-particle optics (4 atoms, 1,024 k-points, 62 bands, k·p interpolation between the k-points): 27 s on 4 vCPUs (AMD EPYC)."]}}